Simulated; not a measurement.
{"formula": "LiSnF3", "space_group": "R3m", "property": "Bader charges", "method": {"name": "r²SCAN, with Bader's analysis of the density", "program": "our DFT code", "known_error": "In our tests on over 100 crystals, our DFT code's and VASP's mean charges of an element differed by 0.01 e in the median, and by about 0.3 e at most, in perchlorates, where our DFT code's match a calculation with all the electrons."}, "notes": ["A Bader charge is not an oxidation state: in a salt it's usually smaller, and in an alloy it also counts how the atoms share the space.", "Our own script averages the atoms' charges, and gives any maximum of the density on a bond between two like atoms of a non-metal or metalloid to those atoms.", "The values leave out spin–orbit coupling.", "The remaining notes are on the crystal's structure and ground state.", "The gap of a halide in r²SCAN is typically 25 to 35% too narrow, by our tests."], "values": {"mean_charges_e": {"Li": 0.92, "Sn": 1.59, "F": -0.84}, "mean_basin_volumes_Å3": {"Li": 3.0, "Sn": 21.4, "F": 14.2}}, "structure": {"cell": {"a": 5.704, "c": 7.127}, "sites": [["Li", "3a", 0, 0, 0], ["Sn", "3a", 0, 0, 0.4281], ["F", "9b", 0.1775, 0.8225, 0.8887]], "relaxed_in": "r²SCAN", "starting_structure": "a calculated one, made by putting other elements into a structure from the Materials Project or the Crystallography Open Database and relaxing it with the learned potential PET-OMat"}, "ground_state": {"method": "r²SCAN", "program": "our DFT code", "energy_above_hull_meV_per_atom": 17, "magnetic_order": "none"}, "run_times": {"this_property": ["Our DFT code, r²SCAN single point with Bader charges (5 atoms, 9×9×9 k-mesh): 10 s on 4 vCPUs (Intel Xeon)."]}}